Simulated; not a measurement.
{"formula": "AuSnAsTe3", "space_group": "P2_1/m", "property": "band gap", "method": {"name": "HSE06, without phonons or spin–orbit coupling, but for the values that name the coupling", "program": "dft", "known_error": "In our tests on 27 semiconductors to which it gave under 1 eV, HSE06 missed the measured gap by 0.2 eV on average."}, "notes": ["HSE06's band edges were sought on its k-mesh, at points where the ground state's bands lie at or near their edges, and where its own levels pointed to a narrower gap. So a place that symmetry doesn't fix is usually taken from those bands, and is only rough.", "The change that spin–orbit coupling makes to the gap is from HSE06 made self-consistent with it.", "Coordinates of k are in the reciprocal axes of the conventional cell."], "structure": {"cell": {"a": 8.298, "b": 4.202, "c": 9.796, "beta": 101.61}, "sites": [["Au", "2e", 0.0708, 0.25, 0.0912], ["Sn", "2e", 0.186, 0.25, 0.8017], ["As", "2e", 0.6679, 0.25, 0.6234], ["Te", "2e", 0.0972, 0.25, 0.3713], ["Te", "2e", 0.5768, 0.25, 0.3478], ["Te", "2e", 0.71, 0.25, 0.9663]], "relaxed_in": "r²SCAN+rVV10", "starting_structure": "a calculated one from the Alexandria database"}, "values": {"band_gap_eV": 0.6, "gap_type": "indirect", "valence_top_at": "near k = (0.11, 0.06, −0.15)", "conduction_bottom_at": "near k = (0.29, 0.38, 0.41)", "least_direct_gap_eV": 0.86, "least_direct_gap_at": "near k = (0.43, 0, −0.5)", "band_gap_with_spin_orbit_eV": 0.55, "least_direct_gap_with_spin_orbit_eV": 0.76}, "ground_state": {"method": "r²SCAN+rVV10", "program": "dft", "energy_above_hull_meV_per_atom": 97, "band_gap_eV": 0.39, "band_gap_with_spin_orbit_eV": 0.36, "magnetic_order": "none"}, "notes_on_the_results": {"notes": ["The coupling changes the ground state's gap by at most a third, and on average narrows its direct gaps by under a third of the least one, so the bands are taken not to be inverted by it."]}, "run_times": {"this_property": ["HSE06 single point with band energies, 3 runs (12 atoms): from 29 s (30 k-points, bands at 14 k-points) to 63 s (48 k-points, bands at 13 k-points) on 16 vCPUs, summing to 2.1 min.", "HSE06+SOC single point with band energies (12 atoms, 30 k-points, bands at 3 k-points): 4.5 min on 32 vCPUs (Intel Xeon).", "Together these used 2.9 vCPU-hours."]}}